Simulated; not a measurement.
{"formula": "NiAl2O4", "space_group": "Cm", "property": "effective masses", "method": {"name": "r²SCAN+U without spin–orbit coupling or phonons, as the bare bands' conductivity masses, averaged over each edge's carriers at 300 K", "program": "The DFT code and BoltzTraP2 26.3.1"}, "notes": ["A carrier's mass is the harmonic mean over directions.", "The distance to the next band is the least at one k-point, among the states within 0.1 eV of the edge.", "The moments are held in their order, which a real crystal may have lost at 300 K. Another order, even of nearly the same energy, can halve or double a heavy mass.", "Values are capped at 50 mₑ. A heavier mass is only rough, and the interpolation's noise can make it far too light.", "These masses can depend strongly on the U, and with the same U two codes differed by a quarter in one of our tests. Real carriers in such a crystal may hop as small polarons, which are left out.", "The remaining notes are on the crystal's structure and ground state.", "In our tests on oxides of divalent Mn or Ni, the gap in r²SCAN with a U was mostly too narrow, by up to 1.8 eV.", "r²SCAN+U can choose the wrong magnetic order, or give one to a crystal that really has none."], "caution": "Some of these results are doubtful; see the notes after them.", "structure": {"cell": {"a": 9.889, "b": 5.715, "c": 23.362, "beta": 98.15}, "sites": [["Ni", "2a", 0, 0, 0], ["Ni", "2a", 0, 0, 0.4996], ["Ni", "2a", 0.1176, 0, 0.3726], ["Ni", "2a", 0.1969, 0, 0.0997], ["Ni", "2a", 0.3937, 0, 0.2], ["Ni", "2a", 0.4081, 0, 0.7009], ["Ni", "2a", 0.5264, 0, 0.5768], ["Ni", "2a", 0.5932, 0, 0.299], ["Ni", "2a", 0.6063, 0, 0.8002], ["Ni", "2a", 0.8032, 0, 0.9003], ["Al", "2a", 0.0634, 0, 0.2266], ["Al", "2a", 0.2009, 0, 0.5978], ["Al", "2a", 0.2758, 0, 0.8269], ["Al", "2a", 0.3308, 0, 0.9737], ["Al", "2a", 0.4632, 0, 0.4237], ["Al", "2a", 0.6698, 0, 0.0267], ["Al", "2a", 0.7238, 0, 0.1723], ["Al", "2a", 0.7928, 0, 0.3974], ["Al", "2a", 0.8724, 0, 0.6236], ["Al", "2a", 0.9375, 0, 0.7753], ["Al", "4b", 0.0535, 0.25, 0.9005], ["Al", "4b", 0.1574, 0.2518, 0.7013], ["Al", "4b", 0.2458, 0.2459, 0.4992], ["Al", "4b", 0.3407, 0.2518, 0.2991], ["Al", "4b", 0.447, 0.2498, 0.0999], ["O", "2a", 0.0371, 0, 0.1474], ["O", "2a", 0.0624, 0, 0.6504], ["O", "2a", 0.1486, 0, 0.9463], ["O", "2a", 0.1597, 0, 0.4561], ["O", "2a", 0.2468, 0, 0.7473], ["O", "2a", 0.2449, 0, 0.2543], ["O", "2a", 0.3316, 0, 0.5462], ["O", "2a", 0.3567, 0, 0.0519], ["O", "2a", 0.4328, 0, 0.3462], ["O", "2a", 0.4581, 0, 0.8535], ["O", "2a", 0.5411, 0, 0.1455], ["O", "2a", 0.573, 0, 0.6606], ["O", "2a", 0.6432, 0, 0.9476], ["O", "2a", 0.6521, 0, 0.4508], ["O", "2a", 0.7582, 0, 0.7471], ["O", "2a", 0.7495, 0, 0.2495], ["O", "2a", 0.8381, 0, 0.5457], ["O", "2a", 0.852, 0, 0.0533], ["O", "2a", 0.9203, 0, 0.3455], ["O", "2a", 0.9637, 0, 0.8534], ["O", "4b", 0.0161, 0.2451, 0.7475], ["O", "4b", 0.0882, 0.253, 0.0529], ["O", "4b", 0.1161, 0.2312, 0.5497], ["O", "4b", 0.1945, 0.2473, 0.8532], ["O", "4b", 0.2098, 0.2711, 0.3486], ["O", "4b", 0.2934, 0.2392, 0.6492], ["O", "4b", 0.3054, 0.2523, 0.1459], ["O", "4b", 0.3835, 0.2599, 0.4489], ["O", "4b", 0.4116, 0.2466, 0.9466], ["O", "4b", 0.4826, 0.2535, 0.253]], "relaxed_in": "r²SCAN+U (U = 2.4 eV on Ni)", "starting_structure": "a calculated one from the Materials Project"}, "values": {"electron_mass_mₑ": 18, "electron_masses_by_direction_mₑ": {"along b": 6.3, "along a": "over 50", "normal to the ab plane": "over 50"}, "electron_density_of_states_mass_mₑ": 5.9, "effective_density_of_conduction_states_at_300_K_per_cm3": 3.6e+20, "distance_to_the_next_conduction_band_of_its_spin_eV": 0.06, "hole_mass_mₑ": 27, "hole_masses_by_direction_mₑ": {"along b": 10, "along a": "over 50", "normal to the ab plane": "over 50"}, "hole_density_of_states_mass_mₑ": 8.6, "effective_density_of_valence_states_at_300_K_per_cm3": 6.4e+20, "distance_to_the_next_valence_band_of_its_spin_eV": 0.04}, "ground_state": {"method": "r²SCAN+U", "program": "dft", "energy_above_hull_meV_per_atom": 33, "magnetic_order": "antiferromagnetic"}, "notes_on_the_results": {"notes": ["Electrons: 6.34 mₑ along b, 110 along a and over 100000 normal to the ab plane, with a harmonic mean of 18.0. Their density-of-states mass, with all bands and valleys, is 5.94 mₑ. At the edge's own wavevector, the next band of its spin lies 0.14 eV higher. Among the states within 0.1 eV of the edge, that vertical distance falls to about 0.06 eV.", "Holes: 10.5 mₑ along b, 61 along a and over 45000 normal to the ab plane, with a harmonic mean of 26.8. Their density-of-states mass, with all bands and valleys, is 8.64 mₑ. At the edge's own wavevector, the next band of its spin lies 0.31 eV lower. Among the states within 0.1 eV of the edge, that vertical distance falls to about 0.04 eV.", "The magnetic cell is twice as large as the crystal's primitive cell. That folds the bands, so the next band can be the same one, brought from another wavevector.", "The remaining notes are on the crystal's structure and ground state.", "The crystal lies 33 meV per atom above another structure of this formula, one from OQMD in space group P4_122."], "on_the_method": {"known_error": "We have no test on magnets or on bands as narrow as its electrons' and holes', whose masses depend strongly on the functional and the U, and whose real carriers often hop as small polarons."}}, "run_times": {"this_property": ["r²SCAN+U single point with band energies, 9 runs (140 atoms, 32 k-points, spin-polarised): from 3.9 min (bands at 18 k-points) to 67 min (bands at 108 k-points) on 16 vCPUs, summing to 5.1 h.", "BoltzTraP2, band interpolation and Boltzmann transport (140 atoms, 18 bands, 67 irreducible k-points): 4 s on 4 vCPUs (AMD EPYC).", "Together these used 81 vCPU-hours."]}}